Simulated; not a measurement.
{"subject": "Diffusion of one Cr adatom on Ta(110)", "series": ["Adatoms on Ta(110), in which the adatom changes", "Cr adatoms on metals' bcc (110) faces, in which the substrate's metal changes"], "substrate": "The cell has Ta₆₄ and one adatom, in 11.41 × 11.41 Å at 109°, and is 22.5 Å high. It was cut from the bcc crystal (a = 3.294 Å in r²SCAN+rVV10), with close-packed rows along x, and its lowest 32 atoms are held. The clean slab was relaxed in each semilocal method, also from one random shake, which found nothing lower by over 0.02 eV. No other reconstruction was tried, whatever the real face does.", "method": {"r²SCAN+rVV10": "Plane-wave PAW in the DFT code, with a cutoff of 510 eV (the middle of a smooth one), 3 × 3 k-points centred on Γ, Gaussian smearing of 0.15 eV extrapolated to zero, and a dipole correction. Spin is collinear, with a free moment. Each site and saddle is converged to 0.03 eV/Å on DFT's own forces, and each saddle's DFT curvature along its path is negative or nearly zero, unless a doubt says otherwise. Forces had an SCF tolerance of 1e-6 eV an atom, which is looser than the default. Each energy had the default, and the program's search for lower electronic states.", "PBEsol": "Converged in the same way at its own lattice constant (-0.4%), with a cutoff of 420 eV. Its points began at r²SCAN+rVV10's, and it had no search of its own for other sites or paths.", "RPBE": "Converged in the same way at its own lattice constant (+1.4%), with a cutoff of 420 eV. Its points began at r²SCAN+rVV10's, and it had no search of its own for other sites or paths.", "search": "The learned potential PET-OMat-S v1.0.0, corrected to this case's 14 r²SCAN+rVV10 points, proposed the structures. From 6 unlike places it found 1 site and traced 2 paths between sites, and 2 exchanges with one surface atom, of which DFT followed the lowest if it came within about 0.6 eV of the hops. Every energy here is DFT's, but which sites a saddle joins, and the stability of each point in other directions, rest on that corrected potential. An exchange that DFT didn't follow can still end far below the adatom's lowest site.", "left_out": "The energies have no zero-point or thermal part, and no spin–orbit coupling. The cell is neutral, and the surface has no defects but those named."}, "known_errors": ["Against 87 measured barriers on flat faces, mostly of metals, r²SCAN+rVV10's median error is 26% (0.08 eV), more often too high than too low, which misses our mark of 20%. Between cases that share an adatom or a substrate and differ by over 0.1 eV, it has the right order in 169 of 186 pairs, with a mean error of 47% of the mean difference. The measurements have errors too, and those of different laboratories sometimes differ severalfold. On the 67 that all three have, the median errors are 25% in r²SCAN+rVV10, 26% in PBEsol and 19% in RPBE.", "Against 26 measured adsorption energies of metal atoms, nearly all on metals, r²SCAN+rVV10's median error is 26% (0.53 eV; always guessing the measured median gives 15%), and it binds too strongly in 21. That misses our mark of 10%.", "A harder search from other starts, begun on another potential, was made for 24 random cases of this sort. It changed none of 31 barriers by over 0.03 eV, and 2 more had a value in only one of the searches. Rearranged structures are only met by chance, and it met one over 0.1 eV below the usual search's lowest in 1 of those cases. In one its lowest site was 1.6 eV (20%) higher.", "In 15 random cases on flat metals, two more layers with a finer k-mesh and more vacuum changed barriers by a mean of 0.01 eV (2% of their mean size) and at most 0.03 eV, and adsorption energies by a mean of 0.04 eV (1% or less of their mean size) and at most 0.14 eV. In 1 case the larger cell gave no barrier. In one more the two cells' lowest sites were unlike structures, 2.8 eV apart.", "In 11 random cases on flat metals, a wider cell changed barriers by a mean of 0.01 eV (3% of their mean size) and at most 0.07 eV, and adsorption energies by a mean of 0.04 eV (1% of their mean size) and at most 0.11 eV. In one more the two cells' lowest sites were unlike structures, 1.1 eV apart."], "meanings": "An adsorption energy is from the clean slab and the free atom, and is negative where the atom binds. A barrier for hopping is the highest saddle on the lowest route that was found from the adatom's lowest site to a copy of it, less that site's energy. A structure counts as rearranged, and not as a site, if an atom of the slab has left its place, or if the adatom lies over 2 Å below where it would touch the slab from above (by covalent radii).", "energies_eV": {"barrier for hopping, in the easiest direction": {"r²SCAN+rVV10": 0.26, "PBEsol": 0.366, "RPBE": 0.289}, "adsorption energy": {"r²SCAN+rVV10": -3.295, "PBEsol": -3.57, "RPBE": -2.896}}, "agreement_between_methods": ["The barrier for hopping spans 0.106 eV among these 3 methods, or 35% of their mean size.", "The adsorption energy spans 0.674 eV among these 3 methods, or 21% of their mean size.", "They agree on the sign of each energy that more than one of them gives."], "rates_per_second": {"about": "At 25, 100, 250 and 400 °C, for crossing one copy of that saddle from the site that its barrier counts from, by transition-state theory with no tunnelling or recrossing. Every method takes r²SCAN+rVV10's prefactors, which treat the adatom alone, on a held slab, as a quantum harmonic oscillator. The prefactors haven't been checked against measurements, and an error of 0.1 eV in a barrier changes a rate 49-fold at 25 °C and 5.6-fold at 400 °C.", "hopping, in the easiest direction": {"prefactor": "1.9e12, 1.9e12, 1.8e12, 1.8e12 (from vibrations of 1.6, 3.3 and 4.8 THz at the site, and 2.8 and 5.0 THz across the saddle)", "r²SCAN+rVV10": "7.5e7, 5.7e8, 5.8e9, 2.1e10", "PBEsol": "1.2e6, 2.1e7, 5.5e8, 3.4e9", "RPBE": "2.4e7, 2.3e8, 3.0e9, 1.3e10", "fastest_over_slowest": "62, 27, 10, 6.2"}}, "routes_in_r²SCAN+rVV10": {"barrier for hopping, in the easiest direction": "Routes of this height span the whole plane. On the corrected potential one of them has 1 move, of 2.9 Å, and advances by (2.9, 0.0) Å."}, "sites_and_saddles_in_r²SCAN+rVV10": {"lowest site": {"place": "a long bridge (the lattice's own site)", "nearest_neighbours_A": "2 Ta at 2.67, 2 Ta at 3.05", "height_over_the_clean_slab's_outermost_atom_A": 2.05, "most_displaced_atom_of_the_slab": "Ta, by 0.05 Å", "adatom's_Bader_charge_e": 0.05, "adatom's_Hirshfeld_moment_muB": 4.02, "cell's_moment_muB": 2.92, "change_in_the_work_function_eV": -0.51, "atoms_around_the_adatom_A": "Cr 0.00 0.00 0.00; Ta -0.98 -1.38 -2.06; Ta 0.97 1.38 -2.06; Ta 1.88 -1.33 -2.00; Ta -1.88 1.33 -2.00; Ta 0.00 0.00 -4.29"}, "saddle of the hop": {"energy_over_the_lowest_site_eV": 0.26, "place": "a short bridge", "nearest_neighbours_A": "2 Ta at 2.65", "height_over_the_clean_slab's_outermost_atom_A": 2.15, "most_displaced_atom_of_the_slab": "Ta, by 0.11 Å", "adatom's_Bader_charge_e": 0.09, "adatom's_Hirshfeld_moment_muB": 4.22, "cell's_moment_muB": 2.84, "change_in_the_work_function_eV": -0.54, "adatom's_rough_share_of_the_motion_along_the_path": 0.96, "atoms_around_the_adatom_A": "Cr 0.00 0.00 0.00; Ta -0.51 1.39 -2.20; Ta 0.52 -1.39 -2.20; Ta -2.32 -1.30 -2.07; Ta 2.32 1.29 -2.07; Ta -3.36 1.35 -2.12; Ta 3.36 -1.35 -2.12"}}, "clean_surface": {"work_function_eV": {"r²SCAN+rVV10": 4.99, "PBEsol": 4.88, "RPBE": 4.65}, "top_layer's_d_band_centre_from_the_Fermi_level_eV": {"r²SCAN+rVV10": {"Ta": 1.23}}}, "free_atom": {"moment_muB": {"r²SCAN+rVV10": 6.0, "PBEsol": 6.0, "RPBE": 6.0}}, "run_times": ["r²SCAN+rVV10 relaxation of a bulk metal in the DFT code (1 atoms): 12 s on 8 vCPUs (AMD EPYC).", "r²SCAN+rVV10 relaxation of a clean slab (64 atoms): 846 s on 16 vCPUs (AMD EPYC).", "search for sites and paths on the learned potential PET-OMat-S v1.0.0 (65 atoms): 126 s on 8 vCPUs (AMD EPYC).", "r²SCAN+rVV10 single points that steer the search in the DFT code, 3 runs (65 atoms): 462 to 1,482 s each on 16 vCPUs (AMD EPYC, Intel Xeon, Intel Xeon 6975P-C).", "search for sites and paths on the learned potential PET-OMat-S v1.0.0, corrected to the DFT points so far, 2 runs (65 atoms): 130 to 150 s each on 8 vCPUs (AMD EPYC).", "r²SCAN+rVV10 points that settle a minimum, and its search for lower states, in the DFT code (65 atoms): 2,133 s on 16 vCPUs (Intel Xeon 6975P-C).", "convergence of a site or saddle in the DFT code, with no result as it ran out of memory: 2,056 s on 16 vCPUs (AMD EPYC).", "r²SCAN+rVV10 points that settle a saddle, and its search for lower states, in the DFT code (65 atoms): 1,809 s on 32 vCPUs (Intel Xeon).", "r²SCAN+rVV10 single point of a clean slab, with the search for lower states, in the DFT code (64 atoms): 969 s on 16 vCPUs (AMD EPYC).", "r²SCAN+rVV10 states of a free atom in the DFT code (1 atoms): 31 s on 8 vCPUs (AMD EPYC).", "r²SCAN+rVV10 single points for the adatom's vibrations in the DFT code, 2 runs (65 atoms): 1,751 to 2,379 s each on 16 vCPUs (AMD EPYC, Intel Xeon).", "PBEsol relaxation of a bulk metal in the DFT code (1 atoms): 8 s on 8 vCPUs (AMD EPYC).", "PBEsol relaxation of a clean slab, 2 runs (64 atoms): 30 to 420 s each on 16 vCPUs (AMD EPYC).", "PBEsol single point of a clean slab, with the search for lower states, in the DFT code (64 atoms): 391 s on 16 vCPUs (AMD EPYC).", "PBEsol states of a free atom in the DFT code (1 atoms): 10 s on 8 vCPUs (AMD EPYC).", "PBEsol points that settle a minimum, and its search for lower states, in the DFT code (65 atoms): 678 s on 16 vCPUs (AMD EPYC).", "PBEsol points that settle a saddle, and its search for lower states, in the DFT code (65 atoms): 950 s on 16 vCPUs (Intel Xeon).", "RPBE relaxation of a bulk metal in the DFT code (1 atoms): 9 s on 8 vCPUs (AMD EPYC).", "RPBE relaxation of a clean slab, 2 runs (64 atoms): 38 to 529 s each on 16 vCPUs (AMD EPYC).", "RPBE single point of a clean slab, with the search for lower states, in the DFT code (64 atoms): 413 s on 16 vCPUs (AMD EPYC).", "RPBE states of a free atom in the DFT code (1 atoms): 10 s on 8 vCPUs (AMD EPYC).", "RPBE points that settle a minimum, and its search for lower states, in the DFT code (65 atoms): 681 s on 16 vCPUs (AMD EPYC).", "RPBE points that settle a saddle, and its search for lower states, in the DFT code (65 atoms): 1,040 s on 16 vCPUs (AMD EPYC)."]}